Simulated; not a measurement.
{"material": "A free film of tetragonal (P4₂/nmc) ZrO2 with (101) faces, 6 layers of cations thick, at its crystal's own lattice, bare, doped with 1 × (1 Ti for Zr) in the cell", "series": ["A free film of a compound in the phase tetragonal (P4₂/nmc) with (101) faces, 6 layers of cations thick, at its crystal's own lattice, bare, doped with 1 × (1 Ti for the host's cation) in the cell. What changes is the compound.", "A free film of ZrO2, 6 layers of cations thick, with 4 in each, at its crystal's own lattice, doped with 1 × (1 Ti for Zr) in the cell. What changes is the phase and its face.", "A free film of tetragonal (P4₂/nmc) ZrO2 with (101) faces, 6 layers of cations thick, at its crystal's own lattice, bare, doped with 1 × (a dopant's neutral group) in the cell. What changes is the dopant.", "A free film of tetragonal (P4₂/nmc) ZrO2 with (101) faces, 6 layers of cations thick, at its crystal's own lattice, with both faces ended alike, doped with 1 × (1 Ti for Zr) in the cell. What changes is the ending."], "method": "Plane-wave PAW DFT in VASP 6.6.1, with static nuclei and a 600 eV cutoff, on a neutral periodic film of Zr23TiO48 with 14 Å of vacuum and a dipole correction. It was cut from the crystal's r²SCAN+rVV10 structure (indexed on a cell of 3.595, 3.595 and 5.204 Å at 90.0°, 90.0° and 90.0°), with a face of 7.189 × 7.275 Å at 60.4°. Energies are on a 1×2 k-mesh that is shifted off Γ. Levels are on a 2×2 one with Γ, which can miss a band's edge, and so are HSE06's energies, as differences from r²SCAN+rVV10's. One-shot HSE06 is HSE06's energy and levels on r²SCAN+rVV10's orbitals, without self-consistency. There is no vibrational energy, substrate or electrode. The cell has 24 cation sites, 4 in each layer, so the dopants aren't dilute. At each depth the learned potential PET-MAD, with an electrostatic term of ours, searched their sites and surroundings, from the undoped film's r²SCAN+rVV10 structure. The dopants stay in the named layers of cations, or for an anion beside them, and anything that only balances their charge may lie about a layer further. The middle is only 2 layers under a face's, so it isn't the bulk. It is both central layers, which dopants may share, so the sign of the vacuum's step there can depend on which the search took. r²SCAN+rVV10 relaxed the lowest few, with every atom free and steps from PET-MAD, and the other functionals' values are single points on the lowest that keeps the phase, or failing that the lowest. For the solution energy the undoped film takes up 1 cation of rutile TiO2 and gives off 1 cation of monoclinic ZrO2. By our own mark, a doped film keeps its phase if the bonds of the half of its cations that lie furthest from the dopants are, as vectors, within 0.16 Å of the undoped film's on average.", "known_errors": ["r²SCAN+rVV10's segregation energies, against 4 estimated from annealed surfaces (Y in ZrO2 and Al2O3, Ca in MgO and Mg in Al2O3): 143% off on average (our mark is 50%), and 3 are too large in size; 4 of 4 have the right sign. This missed our marks. Their trends across dopants, and the solution energies, are unchecked.", "The crystals' ionisation energies in HSE06, one-shot or self-consistent, against 9 from photoemission on oxides and GaN: 7% off on average (our mark is 10%), and 3 are too large in size; the changes between them are 71% off (mark 50%), and 24 of 27 go the right way. This missed our marks.", "A search with twice the effort, from another seed, found a lower form, by over 0.05 eV a cell, in 3 of 35 of the dopants' depths that keep their phase. The largest gain was 1.05 eV a cell, or 70% of their mean solution energy.", "In PBEsol, Quantum ESPRESSO's energies for each area differ from VASP's by 1.1% on average, in 82 of our bare films.", "On average over the 319 of our bare ZrO2 films that had both, one-shot HSE06 differs from self-consistent HSE06 by 0.2% in the energy for each area, +0.05 eV (+0.6%) in the ionisation energy and +0.12 eV (+2.4%) in the gap.", "A dopant's own empty level may be further off. One-shot gaps are wider than self-consistent ones by 10% in TiO2, 32% in CeO2, and within 5% of them in our other compounds that had both.", "A doped film often has several nearly tied forms, and which is lowest can change the vacuum's step by 1 eV, or as much as its whole size."], "thickness_at_the_crystal's_density_nm": 1.77, "segregation_energy_eV_per_Ti": {"about": "The film's energy with the dopants there, over that with them in its middle.", "in the top layer": {"r²SCAN+rVV10": -0.004, "r²SCAN": -0.061, "PBEsol": -0.041, "LDA": 0.107, "one-shot HSE06": -0.132, "methods_agree_on_the_sign": "no"}, "in the second layer": {"r²SCAN+rVV10": -0.106, "r²SCAN": -0.117, "PBEsol": -0.12, "LDA": -0.121, "one-shot HSE06": -0.154, "methods_agree_on_the_sign": "yes"}}, "about_the_edges": "Against the vacuum beside each face. The film's own edges are its last filled and first empty levels, wherever in the film they lie.", "the_undoped_film's_own_edges_eV": {"r²SCAN+rVV10": {"top": {"ionisation_energy": 7.14, "electron_affinity": 2.93}, "bottom": {"ionisation_energy": 7.14, "electron_affinity": 2.93}, "gap": 4.21}, "one-shot HSE06": {"top": {"ionisation_energy": 7.88, "electron_affinity": 2.45}, "bottom": {"ionisation_energy": 7.88, "electron_affinity": 2.45}, "gap": 5.44}}, "about_the_sites": "Coordinations are Hoppe's effective ones, with their weighted bond lengths, and charges are Bader's.", "with_the_dopants": {"in the top layer": {"search": "PET-MAD relaxed 181 starts, of which 0 left the phase, and r²SCAN+rVV10 relaxed 3. Of PET-MAD's starts, 7 came from the forms that like dopants or hosts take. The others ended +0.00 and +0.07 eV from this one.", "r²SCAN+rVV10_change_in_the_bonds_far_from_them_A": 0.01, "that_change_in_each_layer_from_the_top_A": [0.4, 0.17, 0.05, 0.01, 0.01, 0.01], "solution_energy_eV_per_Ti": {"r²SCAN+rVV10": 0.287, "r²SCAN": 0.214, "PBEsol": 0.19, "LDA": 0.387, "one-shot HSE06": 0.169, "methods_agree_on_the_sign": "yes"}, "change_from_the_undoped_film_in_the_top's_vacuum_over_the_bottom's_eV": {"r²SCAN+rVV10": -0.11, "r²SCAN": -0.1, "PBEsol": -0.1, "LDA": -0.1}, "the_film's_own_edges_eV": {"r²SCAN+rVV10": {"top": {"ionisation_energy": 7.04, "electron_affinity": 3.46}, "bottom": {"ionisation_energy": 7.15, "electron_affinity": 3.57}, "gap": 3.58}, "one-shot HSE06": {"top": {"ionisation_energy": 7.78, "electron_affinity": 2.59}, "bottom": {"ionisation_energy": 7.89, "electron_affinity": 2.7}, "gap": 5.2}}, "r²SCAN+rVV10_sites": [{"what": "Ti", "depth_under_the_top_layer_A": -0.11, "coordination": 3.3, "bond_A": 1.843, "bader_charge_e": 2.26}]}, "in the second layer": {"search": "PET-MAD relaxed 182 starts, of which 0 left the phase, and r²SCAN+rVV10 relaxed 3. Of PET-MAD's starts, 8 came from the forms that like dopants or hosts take. The others ended +0.00 and +0.06 eV from this one.", "r²SCAN+rVV10_change_in_the_bonds_far_from_them_A": 0.01, "that_change_in_each_layer_from_the_top_A": [0.22, 0.17, 0.08, 0.02, 0.01, 0.01], "solution_energy_eV_per_Ti": {"r²SCAN+rVV10": 0.185, "r²SCAN": 0.158, "PBEsol": 0.111, "LDA": 0.159, "one-shot HSE06": 0.148, "methods_agree_on_the_sign": "yes"}, "change_from_the_undoped_film_in_the_top's_vacuum_over_the_bottom's_eV": {"r²SCAN+rVV10": 0.0, "r²SCAN": 0.01, "PBEsol": -0.01, "LDA": -0.01}, "the_film's_own_edges_eV": {"r²SCAN+rVV10": {"top": {"ionisation_energy": 7.12, "electron_affinity": 3.62}, "bottom": {"ionisation_energy": 7.12, "electron_affinity": 3.62}, "gap": 3.5}, "one-shot HSE06": {"top": {"ionisation_energy": 7.86, "electron_affinity": 2.66}, "bottom": {"ionisation_energy": 7.85, "electron_affinity": 2.65}, "gap": 5.2}}, "r²SCAN+rVV10_sites": [{"what": "Ti", "depth_under_the_top_layer_A": 3.01, "coordination": 4.5, "bond_A": 1.913, "bader_charge_e": 2.32}]}, "in the middle": {"search": "PET-MAD relaxed 181 starts, of which 17 left the phase, and r²SCAN+rVV10 relaxed 2. Of PET-MAD's starts, 7 came from the forms that like dopants or hosts take. The others ended +0.04 eV from this one.", "r²SCAN+rVV10_change_in_the_bonds_far_from_them_A": 0.07, "that_change_in_each_layer_from_the_top_A": [0.03, 0.04, 0.11, 0.18, 0.14, 0.15], "solution_energy_eV_per_Ti": {"r²SCAN+rVV10": 0.291, "r²SCAN": 0.275, "PBEsol": 0.231, "LDA": 0.28, "one-shot HSE06": 0.301, "methods_agree_on_the_sign": "yes"}, "change_from_the_undoped_film_in_the_top's_vacuum_over_the_bottom's_eV": {"r²SCAN+rVV10": 0.02, "r²SCAN": 0.02, "PBEsol": 0.02, "LDA": 0.02}, "the_film's_own_edges_eV": {"r²SCAN+rVV10": {"top": {"ionisation_energy": 7.14, "electron_affinity": 3.6}, "bottom": {"ionisation_energy": 7.11, "electron_affinity": 3.58}, "gap": 3.54}, "one-shot HSE06": {"top": {"ionisation_energy": 7.88, "electron_affinity": 2.64}, "bottom": {"ionisation_energy": 7.86, "electron_affinity": 2.61}, "gap": 5.24}}, "r²SCAN+rVV10_sites": [{"what": "Ti", "depth_under_the_top_layer_A": 8.81, "coordination": 4.1, "bond_A": 1.893, "bader_charge_e": 2.31}]}}, "r²SCAN+rVV10_structure_with_the_dopants_in_the_second_layer": {"cell_A": [[7.189, 0.0, 0.0], [3.595, 6.325, 0.0], [0.0, 0.0, 30.4]], "fractional_positions": {"O": "0.0318 0.3218 0.7703; 0.6072 0.2988 0.7655; 0.1279 0.7366 0.7646; 0.6165 0.7525 0.7613; 0.2588 0.9846 0.7200; 0.7710 0.9603 0.7192; 0.2818 0.3930 0.7144; 0.7771 0.4297 0.7023; 0.3799 0.6434 0.6766; 0.9569 0.6332 0.6728; 0.9624 0.0708 0.6650; 0.4666 0.0740 0.6627; 0.6080 0.3142 0.6253; 0.0829 0.3011 0.6251; 0.6373 0.7058 0.6201; 0.1282 0.7403 0.6138; 0.7497 0.9590 0.5782; 0.2858 0.9573 0.5780; 0.3054 0.3848 0.5704; 0.8015 0.3968 0.5648; 0.4349 0.6182 0.5289; 0.9417 0.6209 0.5288; 0.9716 0.0515 0.5205; 0.4698 0.0547 0.5184; 0.6106 0.2813 0.4805; 0.1030 0.2815 0.4804; 0.6416 0.7116 0.4723; 0.1394 0.7173 0.4699; 0.7749 0.9428 0.4320; 0.2778 0.9430 0.4319; 0.3086 0.3782 0.4225; 0.8074 0.3793 0.4220; 0.9454 0.6040 0.3831; 0.4440 0.6040 0.3830; 0.9771 0.0414 0.3748; 0.4762 0.0437 0.3737; 0.1140 0.2679 0.3338; 0.6156 0.2679 0.3338; 0.6419 0.7081 0.3255; 0.1414 0.7084 0.3254; 0.2799 0.9305 0.2876; 0.7790 0.9307 0.2875; 0.3155 0.3671 0.2795; 0.8149 0.3683 0.2791; 0.4506 0.5927 0.2365; 0.9512 0.5928 0.2365; 0.9720 0.0400 0.2299; 0.4714 0.0400 0.2297", "Zr": "0.4343 0.6076 0.7423; 0.9475 0.6038 0.7409; 0.4651 0.0937 0.7367; 0.9269 0.1464 0.7364; 0.2814 0.9275 0.6466; 0.7949 0.9232 0.6457; 0.2774 0.4384 0.6455; 0.6199 0.7547 0.5492; 0.6200 0.2557 0.5490; 0.1240 0.2525 0.5487; 0.1210 0.7551 0.5469; 0.9574 0.5787 0.4517; 0.4595 0.5779 0.4516; 0.9566 0.0820 0.4511; 0.4567 0.0820 0.4511; 0.2961 0.9036 0.3553; 0.7964 0.9034 0.3553; 0.2941 0.4093 0.3534; 0.7937 0.4102 0.3532; 0.6382 0.2276 0.2607; 0.1383 0.2272 0.2607; 0.1248 0.7427 0.2568; 0.6247 0.7429 0.2568", "Ti": "0.7900 0.4232 0.6402"}}, "run_times": ["a crystal's r²SCAN+rVV10 relaxation in VASP, with steps from PET-MAD, 2 runs (12 atoms): 274 to 305 s each on 16 vCPUs (AMD EPYC).", "a search of the faces with the learned potential PET-MAD, 2 runs (72 atoms): 197 to 273 s each on 16 vCPUs (Intel Xeon).", "a film's r²SCAN+rVV10 relaxation in VASP, with steps from PET-MAD, 11 runs (72 atoms): 661 to 2,162 s each on 16 vCPUs (AMD EPYC, Intel Xeon).", "a search of the dopants' sites with the learned potential PET-MAD, 6 runs (72 atoms): 157 to 282 s each on 32 vCPUs (AMD EPYC, Intel Xeon).", "a search of the dopants' sites with the learned potential PET-MAD, 6 runs (72 atoms): 30 to 123 s each on 8 vCPUs (AMD EPYC, Intel Xeon).", "a film's single points in VASP, in r²SCAN+rVV10, r²SCAN, PBEsol and the LDA, with Bader's charges by critic2, 4 runs (72 atoms): 1,569 to 1,870 s each on 16 vCPUs (AMD EPYC).", "a film's one-shot HSE06 single point in VASP, after one in r²SCAN+rVV10, 4 runs (72 atoms): 1,350 to 1,684 s each on 32 vCPUs (AMD EPYC).", "a crystal's single points in VASP, in r²SCAN+rVV10, r²SCAN, PBEsol and the LDA, with Bader's charges by critic2, 2 runs (6 to 12 atoms): 170 to 263 s each on 8 vCPUs (AMD EPYC).", "a crystal's one-shot HSE06 single point in VASP, after one in r²SCAN+rVV10, 3 runs (6 to 12 atoms): 197 to 312 s each on 8 vCPUs (AMD EPYC).", "a crystal's r²SCAN+rVV10 relaxation in VASP, with steps from PET-MAD (6 atoms): 218 s on 8 vCPUs (AMD EPYC).", "a crystal's single points in VASP, in r²SCAN+rVV10, r²SCAN, PBEsol and the LDA, with Bader's charges by critic2 (12 atoms): 179 s on 16 vCPUs (AMD EPYC)."]}